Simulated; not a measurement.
{"formula": "AcGa2BO6", "space_group": "C2/c", "property": "relaxed structure and formation energy", "method": {"name": "r²SCAN", "program": "dft", "known_error": "On oxides and halides in our tests, it missed measured formation enthalpies by 0.07 eV per atom and volumes by 1% on average."}, "notes": ["A learned potential took the relaxation's first steps, and DFT finished it. No distortion of lower symmetry was looked for, except any that an order of spins or orbitals brings, so the crystal may be unstable against one.", "The values with spin–orbit coupling rest on a further run, with no atom moved. All the others leave it out.", "The hull is built from a list of measured and predicted phases of these elements, in the same method. Most of those were relaxed by a learned potential and then loosely by DFT, which in a few left the potential's cell as it was.", "A label such as O1 counts that element's sites, in the structure's order.", "Our list of phases has no other structure of this formula, so none was compared.", "Actinium has no stable isotope, so this crystal is radioactive.", "The gap in r²SCAN is typically 20 to 30% too narrow, by our tests."], "structure": {"cell": {"a": 10.758, "b": 9.036, "c": 6.256, "beta": 121.24}, "sites": [["Ga", "8f", 0.2047, 0.0693, 0.1245], ["Ac", "4e", 0, 0.3222, 0.25], ["B", "4e", 0, 0.6882, 0.25], ["O", "8f", 0.0875, 0.2272, 0.9768], ["O", "8f", 0.0956, 0.4089, 0.7033], ["O", "8f", 0.1814, 0.0797, 0.406]], "relaxed_in": "r²SCAN", "before_relaxation": {"source": "a calculated one from the Alexandria database", "space_group": "C2/c", "cell": {"a": 10.887, "b": 9.105, "c": 6.3, "beta": 121.25}, "sites": [["Ga", "8f", 0.2048, 0.0697, 0.1235], ["Ac", "4e", 0, 0.322, 0.25], ["B", "4e", 0, 0.6884, 0.25], ["O", "8f", 0.0864, 0.2277, 0.9778], ["O", "8f", 0.0951, 0.4089, 0.703], ["O", "8f", 0.1814, 0.0811, 0.4063]]}}, "values": {"formation_energy_eV_per_atom": -2.65, "energy_above_hull_meV_per_atom": 76, "cohesive_energy_eV_per_atom": 5.89, "band_gap_eV": 3.8, "gap_is_direct": false, "least_direct_gap_eV": 3.85, "density_g_per_cm3": 6.05, "volume_Å3_per_atom": 13.0, "magnetic_order": "none", "formation_energy_with_spin_orbit_eV_per_atom": -2.648, "band_gap_with_spin_orbit_eV": 3.78, "least_direct_gap_with_spin_orbit_eV": 3.79, "dimensions_of_bonding": 3, "is_polar": false, "nearest_neighbours_Å": {"B–O": 1.45, "Ga–O": 1.81, "Ac–O": 2.49}, "neighbours": {"Ga": "4 O at 1.81 to 1.91 Å [GaO₄, with angles of 92 to 134°]", "Ac": "10 O at 2.49 to 3.08 Å", "B": "4 O (2 at 1.45 and 2 at 1.49 Å)", "O1": "1 B at 1.45 Å, 1 Ga at 1.81 Å (B–O–Ga 147°) and 1 Ac at 2.49 Å", "O2": "1 B at 1.49 Å, 1 Ga at 1.85 Å (B–O–Ga 131°) and 2 Ac at 2.59 and 2.71 Å", "O3": "2 Ga at 1.84 and 1.91 Å (128° apart) and 2 Ac at 2.75 and 3.08 Å"}, "shortest_distances_of_other_pairs_Å": {"Ac–B": 3.13, "Ga–Ga": 3.37, "Ga–Ac": 3.53}, "lowest_mixture_of_other_formulas": [{"formula": "Ga2O3", "space_group": "C2/m", "share_of_atoms": 0.5, "formation_energy_eV_per_atom": -2.087, "structure_is_from": "the Materials Project"}, {"formula": "AcBO3", "space_group": "Pnma", "share_of_atoms": 0.5, "formation_energy_eV_per_atom": -3.366, "structure_is_by_analogy": true}], "energy_above_that_mixture_meV_per_atom": 76}, "notes_on_the_results": {"notes": ["Through its 4 O, Ga shares edges with 3 Ac, and corners with 2 Ga (Ga–O–Ga 128°), 1 Ac and 2 B. Through its 10 O, Ac shares edges with 6 Ga, 4 Ac and 3 B, and corners with 2 Ga. Through its 4 O, B shares edges with 3 Ac, and corners with 4 Ga.", "The formation energy is relative to α-Ga, fcc Ac, α-rhombohedral B and O₂ molecules.", "No moments survive from a start with parallel spins.", "The band gap is indirect, from the zone-boundary point k = (0.5, 0.5, 0) to Γ. The least direct gap lies at Γ. Here k is in the reciprocal axes of the conventional cell."]}, "run_times": {"relaxation_and_ground_state": ["The learned potential PET-MAD, first guess at the structure, which DFT may not use (20 atoms): 8 s on 4 vCPUs (Intel Xeon).", "r²SCAN single point, 2 runs (20 atoms): 19 s (32 k-points) and 77 s (45 k-points, spin-polarised) on 4 vCPUs (Intel Xeon).", "r²SCAN single point (20 atoms, 144 k-points): 17 s on 16 vCPUs (Intel Xeon).", "r²SCAN relaxation (20 atoms, 45 k-points, 7 steps): 42 s on 16 vCPUs (Intel Xeon).", "r²SCAN single point with band energies (20 atoms, 45 k-points, bands at 88 k-points): 19 s on 16 vCPUs (Intel Xeon).", "r²SCAN single point with band energies (20 atoms, 45 k-points, bands at 14 k-points): 38 s on 4 vCPUs (Intel Xeon).", "r²SCAN+SOC single point with band energies (20 atoms, 32 k-points, bands at 11 k-points): 1.8 min on 16 vCPUs (Intel Xeon).", "Together these used 59 vCPU-minutes."]}}